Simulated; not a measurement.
{"formula": "BaB6", "space_group": "Pm-3m", "property": "relaxed structure and ground state", "method": {"name": "HSEsol", "program": "dft", "in_general": "The crystal is relaxed with density functional theory in a plane-wave PAW code, using HSEsol, a hybrid of PBEsol with a quarter of exact exchange at short range, with spin. DFT starts from a learned potential's guess (PET-MAD or PET-OMat) where that lies near the starting structure, and from the starting structure too where the guess goes far. A few collinear magnetic orders are tried wherever a moment survives, and the relaxation keeps the starting symmetry unless such an order lowers it. All this is at 0 K, for perfectly ordered crystals, without zero-point energy, spin–orbit coupling, a Hubbard U or long-range dispersion forces. Here r²SCAN relaxes each crystal first and searches its magnetic orders. HSEsol then relaxes it again on a coarser k-mesh, and its energy is corrected to the usual mesh by the change that r²SCAN shows between the two. In HSE06, where we tested it, that leaves an error of about 2 meV per atom in an insulator, and up to 20 in a metal. Where both functionals give a crystal no moments and a gap of over 0.15 eV, and r²SCAN shows that the coarser mesh displaces its structure, that is corrected in the same way.", "caveats": ["HSEsol keeps HSE06's screening length, which HSE06's authors chose partly by its agreement with 13 solids' measured band gaps, and this crystal may have been among them."]}, "structure": {"cell": {"a": 4.237}, "sites": [["Ba", "1a", 0, 0, 0], ["B", "6f", 0.2057, 0.5, 0.5]], "relaxed_in": "HSEsol", "starting_structure": "a measured one from the Crystallography Open Database", "before_relaxation": {"space_group": "Pm-3m", "cell": {"a": 4.268}, "sites": [["Ba", "1a", 0, 0, 0], ["B", "6f", 0.207, 0.5, 0.5]]}}, "values": {"volume_Å3_per_atom": 10.87, "density_g_per_cm3": 4.41, "formation_energy_eV_per_atom": -0.471, "band_gap_eV": 0.28, "least_direct_gap_eV": 0.28, "magnetic_order": "none"}, "measured": ["Measured at an unlisted temperature: a = 4.268 Å (Comptes Rendus Hebdomadaires des Seances de l'Academie des Sciences 234, 2621, 1952; COD 1009052). The relaxed volume is 2.2% smaller. In the measured cell, the relaxed fractional coordinates put every atom within 0.01 Å of its measured place."], "notes_on_the_results": {"notes": ["Relaxed BaB₆: space group Pm-3m, 7 atoms in the primitive cell, 10.87 Å³ per atom, 4.41 g/cm³", "Neighbours: Ba has 24 B at 3.12 Å. B has 5 B (1 at 1.74 and 4 at 1.76 Å) and 4 Ba at 3.12 Å.", "Formation energy: −0.471 eV per atom, from bcc Ba (space group Im-3m) and α-rhombohedral B (space group R-3m).", "Magnetism: no moments.", "r²SCAN had relaxed the crystal to 11.10 Å³ per atom. On HSEsol's coarser k-mesh, r²SCAN has false forces of up to 0.04 eV/Å and a false stress of up to 0.04 GPa, which couldn't be corrected for. So the structure is less sure than usual.", "Band gap (HSEsol): 0.28 eV, direct, at X. On this structure r²SCAN has no gap."]}, "run_times": {"this_calculation": ["r²SCAN single point, 9 runs (7 atoms): from 1 s (5×5×5 k-mesh) to 7 s (108 k-points, spin-polarised) on 4 vCPUs (Intel Xeon), summing to 31 s.", "r²SCAN relaxation, 3 runs (7 atoms): from 7 s (500 k-points, 4 steps) to 29 s (12×12×12 k-mesh, 6 steps) on 4 vCPUs (Intel Xeon), summing to 49 s.", "HSEsol relaxation (7 atoms, 5×5×5 k-mesh, 5 steps): 18 s on 16 vCPUs (AMD EPYC).", "r²SCAN single point with band energies, 4 runs (7 atoms, 9×9×9 k-mesh): from 3 s (bands at 10 k-points) to 11 s (bands at 338 k-points) on 4 vCPUs (Intel Xeon), summing to 26 s.", "HSEsol single point with band energies, 3 runs (7 atoms, 256 k-points): from 12 s (bands at 1 k-point) to 86 s (bands at 4 k-points) on 16 vCPUs, summing to 2.4 min.", "Together these used 50 vCPU-minutes."]}}